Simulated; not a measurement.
{"formula": "K5BaNbP4", "space_group": "Cc", "property": "spin–orbit splittings at the band edges", "method": {"name": "r²SCAN with spin–orbit coupling", "program": "dft", "known_error": "In our tests on 11 semiconductors with no atom heavier than tellurium, r²SCAN's split-off energies were typically 5% under the measured ones (in Carrier and Wei, arXiv:cond-mat/0403409), while its gaps are usually too narrow, and its spin splittings have had only one test against measurement (Sakano et al., arXiv:1205.3005)."}, "notes": ["The bands, and so the gap, were made self-consistent with spin–orbit coupling, with no atom moved.", "Coordinates of k are in the reciprocal axes of the conventional cell.", "The remaining notes are on the crystal's structure and ground state.", "The gap in r²SCAN+rVV10 is typically 20 to 30% too narrow, by our tests."], "structure": {"cell": {"a": 10.098, "b": 17.584, "c": 7.905, "beta": 91.39}, "sites": [["K", "4a", 0, 0.0294, 0], ["K", "4a", 0.0076, 0.3616, 0.3249], ["K", "4a", 0.228, 0.4298, 0.7955], ["K", "4a", 0.2899, 0.0693, 0.338], ["K", "4a", 0.2964, 0.266, 0.5007], ["Ba", "4a", 0.2029, 0.2344, 0.0084], ["Nb", "4a", 0.0048, 0.1669, 0.6085], ["P", "4a", 0.0014, 0.2971, 0.7114], ["P", "4a", 0.0092, 0.1714, 0.3045], ["P", "4a", 0.1991, 0.1041, 0.7205], ["P", "4a", 0.3043, 0.396, 0.1913]], "relaxed_in": "r²SCAN+rVV10", "starting_structure": "a guess, made by putting other elements into another crystal's structure, and relaxing or resizing it with learned potentials"}, "values": {"r²SCAN_gap_without_the_coupling_eV": 1.46, "r²SCAN_gap_with_the_coupling_eV": 1.45, "valence_top_at": "Γ", "conduction_bottom_at": "near k = (0.19, 0.97, 0)", "valence_spin_splitting_meV": 0, "valence_spin_splitting_coefficient_α_eV_Å": 0.06, "conduction_spin_splitting_meV": 3, "conduction_spin_splitting_coefficient_α_eV_Å": "under 0.05"}, "ground_state": {"method": "r²SCAN+rVV10", "program": "dft", "energy_above_hull_meV_per_atom": 0, "magnetic_order": "none"}, "notes_on_the_results": {"notes": ["Without the coupling, neither edge is a threefold level that lies clear of the other bands, so no split-off energy is given.", "Spins at the valence edge: the band's two branches lie within 1 meV of each other. Near Γ they part by 2αk, with a linear coefficient α of 0.06 eV Å roughly across [1 0 −3] and next to nothing along it. The spins mix Rashba's pattern with Dresselhaus's. Their component along any one axis makes up at most 55% of their squared length, with each direction of k weighted by its splitting squared. Rashba's pattern makes up 64% of the spins' squared length, with the same weights.", "Spins at the conduction edge: the band's two branches lie 2.8 meV apart. The edge lies 0.121 Å⁻¹ from the zone-boundary point k = (0, 1, 0), where time reversal makes them meet, and 1.3 meV lower than the band there. Near that point they have no splitting that is linear in k, or one with a coefficient under 0.05 eV Å. The fit gives about 0.028, which is too small to be resolved here."]}, "run_times": {"this_property": ["r²SCAN single point (22 atoms, 16 k-points): 24 s on 4 vCPUs (Intel Xeon).", "r²SCAN single point (22 atoms, 64 k-points): 8 s on 16 vCPUs (AMD EPYC).", "r²SCAN single point with band energies, 2 runs (22 atoms, 16 k-points): 23 s (bands at 46 k-points) and 26 s (bands at 11 k-points) on 16 vCPUs (Intel Xeon).", "r²SCAN+SOC single point with band energies (22 atoms, 16 k-points, with a search for the band edges over many further k-points): 3.8 min on 16 vCPUs (Intel Xeon).", "Together these used 78 vCPU-minutes."]}}